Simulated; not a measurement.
{"formula": "SrTiO3", "space_group": "R-3c", "property": "point defect", "of": {"defect": "O vacancy"}, "method": {"name": "DD-RSH-CAM supercell at one k-point, with the atoms held where r²SCAN left them after a search in PBEsol, and corrected for its size", "program": "VASP 6.6.1, with our DFT code for the band gap and the permittivities, and pydefect 0.10.1 for the correction", "known_error": "Seven anion vacancies' levels were 0.2 eV from measured ones on average."}, "notes": ["A shallow level's depth isn't the hybrid's own, since the model takes its mass and permittivity from the study in r²SCAN.", "The remaining notes are on the crystal's structure and ground state.", "The gap in r²SCAN is typically 20 to 30% too narrow, by our tests."], "caution": "Some of these results are doubtful; see the notes after them.", "values": {"host_band_gap_eV": 4.33, "stable_charges": [2, 1, 0], "further_charges_may_be_stable": true, "transition_levels": [{"charges": "+2/+1", "above_valence_band_eV": 4.33, "below_conduction_band_eV": 0.0, "kind": "shallow donor"}, {"charges": "+1/0", "above_valence_band_eV": 4.33, "below_conduction_band_eV": 0.0, "kind": "shallow donor"}]}, "structure": {"cell": {"a": 5.526, "c": 13.518}, "sites": [["Sr", "6a", 0, 0, 0.25], ["Ti", "6b", 0, 0, 0], ["O", "18e", 0.4815, 0, 0.25]], "relaxed_in": "r²SCAN", "starting_structure": "a calculated one from the Open Quantum Materials Database"}, "ground_state": {"method": "r²SCAN", "program": "our DFT code", "energy_above_hull_meV_per_atom": 0, "magnetic_order": "none"}, "notes_on_the_results": {"notes": ["By its imaginary polar vibration the perfect crystal would distort at 0 K, and these numbers are for the undistorted form.", "Charges from +2 to 0 were calculated, in a supercell of 60 atoms whose images lie 9.6 Å apart. There, at one mean-value k-point, away from Γ, VASP relaxed six defect structures with PBEsol, and then, with r²SCAN, the best at each charge that the defect held. A relaxation stops, often at its first step in the second functional, once it is predicted to gain under 4 meV more in the first or 8 meV in the second, and that gain is counted. One that runs out of steps may have up to 50 meV left. The size correction (after Kumagai and Oba) uses a static permittivity taken as over 200. In our DFT code's perturbation theory with r²SCAN a polar vibration is imaginary, at 92i cm⁻¹, so the crystal has no static permittivity of its own, and that vibration is taken as real and very soft.", "VASP then ran DD-RSH-CAM on two of the defect's structures and on the perfect cell, with the atoms held. Those are the states that were stable in r²SCAN or might become so, and the hybrid hasn't tested any other charge. The valence-band top is the perfect cell's highest level, moved by r²SCAN's step from its k-point to the true top, and the gap of 4.3 eV is DD-RSH-CAM's by our DFT code. DD-RSH-CAM's share of exact exchange falls from 100% at short range to 18% at long range, which is the inverse of the crystal's electronic permittivity, and is half way between at 0.3 Å. Where a band edge is made of d levels whose shell isn't full, DD-RSH-CAM's gap can be far too wide: by 1 to 3 eV in the monoxides from MnO to NiO (Liu et al., 2020, J. Phys.: Condens. Matter 32, 015502). In our tests it is 0.7 eV too wide in TiO₂, whose shell is empty, and in LiCoO₂, whose cobalt has no moment, it is 6.5 eV where HSE06 gives 4.2.", "As the Fermi level rises through the gap, the defect's charge goes from +2 to +1, then 0. (+2/+1) is shallow: no deeper state of its electron was found, and a hydrogen-like model with a calculated band mass of 0.86 free-electron masses binds it by under 0.01 eV. (+1/0) is shallow: no deeper state of its electron was found, and a hydrogen-like model with a calculated band mass of 0.86 free-electron masses binds it by under 0.01 eV. No negative state was found to be stable in the gap.", "Counting from the valence-band top, the study from r²SCAN's energies, in HSE06's gap of 3.4 eV, has (+2/+1) shallow, under 0.01 eV from the conduction-band bottom by a hydrogen-like model; (+1/0) shallow, under 0.01 eV from the conduction-band bottom by a hydrogen-like model.", "At a charge of +2, its 2 nearest Ti (at first 1.96 Å away) move about 0.15 Å outwards.", "In DD-RSH-CAM some of the charge is in a band at a charge of +1, so that state is left out.", "No run was made at a negative charge, since the search stops where PBEsol shows no level of the defect's own for more electrons, so such a state isn't ruled out.", "These further numbers aren't settled. A state at a charge of +1 isn't counted, since some of the charge is in a band. If it is counted, then by DD-RSH-CAM's own states, at +2 and +1, (+2/+1) lies 0.05 eV below the conduction-band bottom. The energy of so spread an electron depends on the cell. At its one k-point, the perfect crystal's lowest empty level lies 0.35 eV above the conduction-band bottom, and the electron gains up to 0.36 eV by exchange with itself."]}, "run_times": {"this_property": ["Our DFT code, r²SCAN DFPT permittivity and Born charges with their ground state (10 atoms, 5×5×5 k-mesh, further k-points of its own for the field's response): 7 s on 16 vCPUs (AMD EPYC).", "Our DFT code, RPA@r²SCAN dielectric matrix at one q-point with its ground state (10 atoms, 4 k-points, 1,070 empty bands, 150 eV screening cutoff): 10 s on 16 vCPUs (AMD EPYC).", "Our DFT code, DD-RSH-CAM single point (10 atoms, 4×4×4 k-mesh): 10 s on 16 vCPUs (AMD EPYC).", "Our DFT code, r²SCAN single point, 2 runs (10 atoms): 6 s (4×4×4 k-mesh) and 6 s (7×7×7 k-mesh) on 4 vCPUs (AMD EPYC).", "Our DFT code, HSE06 single point (10 atoms, 4×4×4 k-mesh): 10 s on 16 vCPUs (AMD EPYC).", "Our DFT code, r²SCAN single point with band energies (10 atoms, 243 k-points, bands at 4 k-points): 7 s on 4 vCPUs (AMD EPYC).", "Our DFT code, r²SCAN DFPT Γ-point phonons, permittivity and Born charges with their ground state (10 atoms, 5×5×5 k-mesh, further k-points of its own for the field's response): 19 s on 16 vCPUs (AMD EPYC).", "pydefect, finite-size charge corrections, 7 runs: 2 to 3 s each on 4 vCPUs, summing to 18 s.", "Its runs, timed or not, include those on the perfect crystal, and the semilocal search for the defect's structures."]}}